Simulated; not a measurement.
{"formula": "K2BaPuF8", "space_group": "I-4m2", "property": "Bader charges", "method": {"name": "r²SCAN+U (U = 1 eV on Pu), with Bader's analysis of the density", "program": "our DFT code", "known_error": "In our tests on over 100 crystals, our DFT code's and VASP's mean charges of an element differed by 0.01 e in the median, and by about 0.3 e at most, in perchlorates, where our DFT code's match a calculation with all the electrons."}, "notes": ["A Bader charge is not an oxidation state: in a salt it's usually smaller, and in an alloy it also counts how the atoms share the space.", "Our own script averages the atoms' charges, and gives any maximum of the density on a bond between two like atoms of a non-metal or metalloid to those atoms.", "The values leave out spin–orbit coupling.", "The remaining notes are on the crystal's structure and ground state.", "With spin–orbit coupling a gap in r²SCAN+U is usually too narrow, so it needn't be nearer the real one than the gap without.", "r²SCAN+U can choose the wrong magnetic order, or give one to a crystal that really has none."], "caution": "The crystal's structure or ground state is in some doubt; see the notes after the results.", "values": {"mean_charges_e": {"K": 0.9, "Ba": 1.73, "Pu": 2.79, "F": -0.79}, "mean_basin_volumes_Å3": {"K": 18.7, "Ba": 24.2, "Pu": 15.5, "F": 15.6}}, "structure": {"cell": {"a": 5.984, "c": 11.716}, "sites": [["K", "2a", 0, 0, 0], ["K", "2c", 0, 0.5, 0.25], ["Ba", "2b", 0, 0, 0.5], ["Pu", "2d", 0, 0.5, 0.75], ["F", "16j", 0.2175, 0.2784, 0.6371]], "relaxed_in": "r²SCAN+U (U = 1 eV on Pu)", "starting_structure": "a calculated one from the Alexandria database"}, "ground_state": {"method": "r²SCAN+U", "program": "our DFT code", "energy_above_hull_meV_per_atom": 1, "magnetic_order": "ferromagnetic", "kind_of_order_is_decided_in_this_method": false}, "notes_on_the_results": {"notes": ["The basins leave out 4% of the cell, where the density is under 0.001 electrons per bohr³.", "The remaining notes are on the crystal's structure and ground state.", "The ground state's moments on plutonium are the spins alone, without the orbital moments that spin–orbit coupling brings. The real moments on plutonium, and their order, may be quite different, or they may vanish.", "The magnetic order is undecided, since the lowest states are too close to rank with confidence.", "An order of the f orbitals shifts atoms by up to 0.03 Å, which is averaged out in the structure that is given."]}, "run_times": {"this_property": ["Our DFT code, r²SCAN+U single point with Bader charges (12 atoms, 200 k-points, spin-polarised): 60 s on 16 vCPUs (Intel Xeon)."]}}